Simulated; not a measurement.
{"formula": "La3AsO3", "space_group": "C2/m", "property": "electric field gradients and quadrupole couplings", "method": {"name": "r²SCAN", "program": "dft", "known_error": "In our tests on 74 crystals, 83 quadrupole couplings of various elements lay typically 10% from the measured ones, and within 25% four times in five, though small ones can be far off."}, "notes": ["The gradients are for atoms at rest. Vzz is the tensor's principal value of largest size. A coupling is the size of eQVzz/h, for the isotope's tabulated quadrupole moment Q (Stone, IAEA, INDC(NDS)-0833, 2021). A site's number counts its element's sites in the structure's order.", "The remaining notes are on the crystal's structure and ground state.", "The gap in r²SCAN is typically 20 to 30% too narrow, by our tests."], "caution": "Some of these results are doubtful; see the notes after them.", "values": {"sites": {"La1": {"Vzz_1e21_V_per_m2": -9.71, "asymmetry": 0.95, "isotope": "139La", "quadrupole_coupling_size_MHz": 48.4, "highest_NQR_line_MHz": 9.35}, "La2": {"Vzz_1e21_V_per_m2": 15.9, "asymmetry": 0.09, "isotope": "139La", "quadrupole_coupling_size_MHz": 79.0, "highest_NQR_line_MHz": 16.9}, "La3": {"Vzz_1e21_V_per_m2": 22.4, "asymmetry": 0.58, "isotope": "139La", "quadrupole_coupling_size_MHz": 112, "highest_NQR_line_MHz": 23.1}, "As": {"Vzz_1e21_V_per_m2": 2.82, "asymmetry": 0.5, "Vzz_axis": "at 76° to its shortest bond (to La)", "isotope": "75As", "quadrupole_coupling_size_MHz": 21.2, "highest_NQR_line_MHz": 11.0}, "O1": {"Vzz_1e21_V_per_m2": 2.31, "asymmetry": 0.18, "isotope": "17O", "quadrupole_coupling_size_MHz": 1.43, "highest_NQR_line_MHz": 0.427}, "O2": {"Vzz_1e21_V_per_m2": -1.2, "asymmetry": 0.96, "isotope": "17O", "quadrupole_coupling_size_MHz": 0.745, "highest_NQR_line_MHz": 0.198}, "O3": {"Vzz_1e21_V_per_m2": 1.28, "asymmetry": 0.23, "isotope": "17O", "quadrupole_coupling_size_MHz": 0.793, "highest_NQR_line_MHz": 0.235}}}, "structure": {"cell": {"a": 13.771, "b": 4.002, "c": 12.224, "beta": 118.62}, "sites": [["La", "4i", 0.1158, 0, 0.4491], ["La", "4i", 0.1271, 0, 0.8874], ["La", "4i", 0.3405, 0, 0.7902], ["As", "4i", 0.3749, 0, 0.317], ["O", "4i", 0.0657, 0, 0.2082], ["O", "4i", 0.3114, 0, 0.587], ["O", "4i", 0.3384, 0, 0.9902]], "relaxed_in": "r²SCAN", "starting_structure": "a calculated one from the Open Quantum Materials Database"}, "ground_state": {"method": "r²SCAN", "program": "dft", "energy_above_hull_meV_per_atom": 26, "magnetic_order": "none"}, "notes_on_the_results": {"notes": ["By Löwdin's projections, As's p orbital along the axis of Vzz holds 1.36 electrons, and the two across it 1.37 each on average. These counts move charge from anions to cations, so they compare only between sites with like neighbours, and to about 0.03 electron. In our tests an imbalance of under 0.2 electron followed the gradient poorly.", "Where the asymmetry is near 1, Vzz's sign and axis say little."]}, "run_times": {"this_property": ["r²SCAN single point with electric field gradients (14 atoms, 135 k-points): 25 s on 4 vCPUs (AMD EPYC).", "r²SCAN single point (14 atoms, 135 k-points): 46 s on 4 vCPUs (AMD EPYC).", "Together these used 4.7 vCPU-minutes."]}}